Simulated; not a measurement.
{"formula": "KHg2CoO4", "space_group": "I222", "property": "band gap", "method": {"name": "HSE06, without phonons or spin–orbit coupling, but for the values that name the coupling", "program": "dft", "known_error": "In our tests on 44 magnetic insulators of 3d metals, HSE06 missed the measured gap, mostly an edge of absorption, by 0.7 eV on average, and was usually too wide."}, "notes": ["The least direct gap is taken within one spin.", "HSE06's band edges were sought on its k-mesh, at points where the ground state's bands lie at or near their edges, and where its own levels pointed to a narrower gap. So a place that symmetry doesn't fix is usually taken from those bands, and is only rough.", "That is with the moments along c, and is only an estimate, since a magnet's band edges may be other states in the two methods.", "Coordinates of k are in the reciprocal axes of the conventional cell.", "The remaining notes are on the crystal's structure and ground state.", "r²SCAN+U can choose the wrong magnetic order, or give one to a crystal that really has none."], "values": {"band_gap_eV": 2.22, "gap_type": "between opposite spins", "valence_top_at": "zone-boundary point k = (0, 0, 1)", "conduction_bottom_at": "Γ", "least_direct_gap_eV": 2.45, "least_direct_gap_at": "near k = (0.29, 0, 0)", "band_gap_with_spin_orbit_eV": 2.22, "sizes_of_the_largest_moments_within_atomic_spheres_μB": {"Co": 2.91, "O": 0.19}}, "structure": {"cell": {"a": 5.7, "b": 6.226, "c": 7.309}, "sites": [["K", "2a", 0, 0, 0], ["Hg", "4j", 0, 0.5, 0.2005], ["Co", "2c", 0, 0, 0.5], ["O", "8k", 0.1893, 0.1603, 0.3409]], "relaxed_in": "r²SCAN+U (U = 2.3 eV on Co)", "starting_structure": "a calculated one from the Alexandria database"}, "ground_state": {"method": "r²SCAN+U", "program": "dft", "energy_above_hull_meV_per_atom": 75, "band_gap_eV": 1.43, "band_gap_with_spin_orbit_eV": 1.43, "magnetic_order": "ferromagnetic"}, "notes_on_the_results": {"notes": ["The valence top is in the minority spin, and the conduction bottom in the other.", "Spin–orbit coupling doesn't change the gap in r²SCAN+U on this structure, and so is taken not to change HSE06's."]}, "run_times": {"this_property": ["HSE06 single point with band energies (8 atoms, 4×4×4 k-mesh, bands at 3 k-points, spin-polarised): 46 s on 16 vCPUs (Intel Xeon)."]}}